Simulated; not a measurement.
{"formula": "NbBr5", "space_group": "P-1", "property": "relaxed structure and ground state", "method": {"name": "r²SCAN", "program": "VASP 6.6.1", "in_general": "The crystal is relaxed with density functional theory in VASP, a plane-wave PAW code, using r²SCAN, a meta-GGA functional, with spin. DFT starts from a learned potential's guess (PET-MAD or PET-OMat) where that lies near the starting structure, and from the starting structure too where the guess goes far. A few collinear magnetic orders are tried wherever a moment survives, and the relaxation keeps the starting symmetry unless such an order lowers it. All this is at 0 K, for perfectly ordered crystals, without zero-point energy, spin–orbit coupling, a Hubbard U or long-range dispersion forces. VASP gives the energies, forces and stresses, and our own optimiser moves the atoms and the cell, with the stress corrected for the finite cutoff."}, "values": {"volume_Å3_per_atom": 33.38, "density_g_per_cm3": 4.08, "formation_energy_eV_per_atom": -1.036, "cohesive_energy_eV_per_atom": 3.2, "band_gap_eV": 1.84, "least_direct_gap_eV": 1.9, "magnetic_order": "none"}, "structure": {"cell": {"a": 6.709, "b": 7.283, "c": 9.846, "alpha": 109.19, "beta": 90.94, "gamma": 116.11}, "sites": [["Nb", "2i", 0.1047, 0.2191, 0.221], ["Br", "2i", 0.0747, 0.8177, 0.5705], ["Br", "2i", 0.1193, 0.6241, 0.8522], ["Br", "2i", 0.238, 0.1812, 0.9564], ["Br", "2i", 0.3025, 0.0097, 0.2462], ["Br", "2i", 0.4421, 0.5733, 0.3293]], "relaxed_in": "r²SCAN", "starting_structure": "a measured one from the Crystallography Open Database", "before_relaxation": {"space_group": "P-1", "cell": {"a": 6.461, "b": 7.031, "c": 9.584, "alpha": 108.84, "beta": 90.89, "gamma": 116.16}, "sites": [["Nb", "2i", 0.1066, 0.2225, 0.2237], ["Br", "2i", 0.0778, 0.815, 0.5637], ["Br", "2i", 0.1233, 0.6183, 0.8526], ["Br", "2i", 0.2479, 0.1873, 0.9552], ["Br", "2i", 0.3074, 0.0057, 0.2482], ["Br", "2i", 0.4542, 0.5844, 0.3336]]}}, "measured": ["Measured at 215 K: a = 6.461 Å, b = 7.031 Å, c = 9.584 Å, α = 108.84°, β = 90.89° and γ = 116.16° (Tragl and Meyer, Zeitschrift für Kristallographie - New Crystal Structures 222, 161, 2007; COD 8102968). The relaxed volume is 10.2% larger. In the measured cell, the relaxed fractional coordinates put every atom within 0.08 Å of its measured place."], "notes_on_the_results": {"notes": ["Relaxed NbBr₅: space group P-1, 12 atoms in the primitive cell, 33.38 Å³ per atom, 4.08 g/cm³", "Neighbours: Nb has 6 Br at 2.43 to 2.74 Å [NbBr₆ octahedron, uneven bonds, angles 79 to 103°]. Br1 has 1 Nb at 2.43 Å. Br2 has 1 Nb at 2.47 Å. Br3 has 2 Nb at 2.73 and 2.74 Å (101° apart). Br4 has 1 Nb at 2.48 Å. Br5 has 1 Nb at 2.43 Å.", "The strongest bonds, judged by their lengths, form separate Nb₂Br₁₀ groups, and the shortest contact between those is Br–Br at 3.84 Å.", "Formation energy: −1.036 eV per atom, from bcc Nb (space group Im-3m) and solid Br₂ (space group Cmce).", "Magnetism: no moments survive from a start with parallel spins.", "Band gap (r²SCAN): 1.84 eV, indirect, from a point near k = (0.17, −0.22, 0.12) to a point near k = (0.29, 0.19, −0.34). The least direct gap is 1.90 eV, at a point near k = (0.21, −0.27, 0.16). Here k is in the reciprocal axes of the conventional cell."]}, "run_times": {"this_calculation": ["VASP, r²SCAN single point (12 atoms, 18 k-points, spin-polarised, light settings): 5.1 min on 4 vCPUs (AMD EPYC).", "The learned potential PET-OMat, finite-difference Hessian to precondition DFT's relaxation, 2 runs (12 atoms): 10 to 11 s each on 4 vCPUs (Intel Xeon).", "VASP, r²SCAN relaxation, 2 runs (12 atoms, 3 steps): 2.4 min (18 k-points) and 8.2 min (60 k-points) on 16 vCPUs.", "VASP, r²SCAN single point with band energies (12 atoms, 24 k-points, bands at 175 k-points): 10 min on 16 vCPUs (AMD EPYC).", "Together these used 6.0 vCPU-hours."]}}